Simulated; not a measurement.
{"formula": "Ra2CuBr6", "space_group": "P2_1/c", "property": "electric field gradients and quadrupole couplings", "method": {"name": "r²SCAN+U+rVV10 (U = 3 eV on Cu)", "program": "dft", "known_error": "In our tests on 74 crystals, none a known magnet or with a U, 83 quadrupole couplings lay typically 10% from the measured ones, but small ones can be far off, and in four salts with nearly degenerate d orbitals Fe's Mössbauer splittings were mostly 1.6 to 3 times too large."}, "notes": ["The gradients are for atoms at rest. Vzz is the tensor's principal value of largest size. A coupling is the size of eQVzz/h, for the isotope's tabulated quadrupole moment Q (Stone, IAEA, INDC(NDS)-0833, 2021). A site's number counts its element's sites in the structure's order.", "We haven't compared a gradient at Ra with measurement, so the known error doesn't cover it.", "The gradients are those of the magnetic state, whose order, uneven filling of the orbitals or slight distortion can give a site a gradient or an asymmetry that the structure's symmetry forbids. Where it makes a site's atoms differ, the largest is given. An NQR line leaves out the hyperfine field of that order, which would split it.", "The values leave out spin–orbit coupling.", "The remaining notes are on the crystal's structure and ground state.", "Nearly all the compounds of Ra from which the hull is built are copies of like elements' compounds, so a missing competing phase is likelier than usual.", "In our tests on five chlorides and bromides, the gap in r²SCAN with a U was up to 1.5 eV too narrow.", "r²SCAN+U+rVV10 can choose the wrong magnetic order, or give one to a crystal that really has none."], "caution": "Some of these results are doubtful; see the notes after them.", "structure": {"cell": {"a": 6.852, "b": 8.542, "c": 12.182, "beta": 123.34}, "sites": [["Ra", "4e", 0.2898, 0.1072, 0.7383], ["Cu", "2a", 0, 0, 0], ["Br", "4e", 0.1658, 0.0052, 0.2361], ["Br", "4e", 0.2294, 0.6864, 0.0411], ["Br", "4e", 0.3399, 0.1544, 0.0344]], "relaxed_in": "r²SCAN+U+rVV10 (U = 3 eV on Cu)", "starting_structure": "a guess, made by putting other elements into another crystal's structure, with its cell estimated from like compounds, by learned potentials and a fit to DFT's volumes"}, "values": {"sites": {"Ra": {"Vzz_1e21_V_per_m2": 7.99, "asymmetry": 0.89}, "Cu": {"Vzz_1e21_V_per_m2": -12.2, "asymmetry": 0.07, "Vzz_axis": "at 89° to its shortest bond (to Br)", "isotope": "63Cu", "quadrupole_coupling_size_MHz": 64.8, "highest_NQR_line_MHz": 32.4}, "Br1": {"Vzz_1e21_V_per_m2": 22.9, "asymmetry": 0.14, "isotope": "79Br", "quadrupole_coupling_size_MHz": 171, "highest_NQR_line_MHz": 85.8}, "Br2": {"Vzz_1e21_V_per_m2": -6.89, "asymmetry": 0.22, "isotope": "79Br", "quadrupole_coupling_size_MHz": 51.4, "highest_NQR_line_MHz": 25.9}, "Br3": {"Vzz_1e21_V_per_m2": 20.8, "asymmetry": 0.15, "isotope": "79Br", "quadrupole_coupling_size_MHz": 156, "highest_NQR_line_MHz": 78.1}}}, "ground_state": {"method": "r²SCAN+U+rVV10", "program": "dft", "energy_above_hull_meV_per_atom": 19, "magnetic_order": "ferromagnetic", "kind_of_order_is_decided_in_this_method": false}, "notes_on_the_results": {"notes": ["Among the atoms of Cu, Vzz lies along 2 different directions.", "By Löwdin's projections, Cu's d orbitals hold 9.53 electrons, and dxy + dx²−y² − (dxz + dyz)/2 − dz² is −0.44, with z along the axis of Vzz. These counts move charge from anions to cations, so they compare only between sites with like neighbours, and to about 0.03 electron. A positive imbalance makes Vzz more positive, but uneven p orbitals, which aren't counted, often outweigh it.", "Where the asymmetry is near 1, Vzz's sign and axis say little.", "The remaining notes are on the crystal's structure and ground state.", "The magnetic order is undecided, since the lowest states are too close to rank with confidence.", "The electrons with a U may settle in several states, and this is the lowest that a search found in this cell."]}, "run_times": {"this_property": ["r²SCAN+U+rVV10 single point with electric field gradients (18 atoms, 72 k-points, spin-polarised): 67 s on 16 vCPUs (Intel Xeon).", "r²SCAN+U+rVV10 single point (18 atoms, 72 k-points, spin-polarised): 68 s on 16 vCPUs (Intel Xeon).", "Together these used 36 vCPU-minutes."]}}